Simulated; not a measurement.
{"formula": "Rb5Li6B11O22", "space_group": "C2", "property": "an insulator's gap by self-consistent GW, with excitons in the screening", "method": {"name": "QSGW with the vertex, starting from the crystal as relaxed in r²SCAN", "program": "VASP 6.6.1; our DFT code", "as_run": ["QSGW with the vertex, by VASP on top of our DFT code's G₀W₀, on the structure that r²SCAN relaxed in our DFT code, without spin–orbit coupling or phonons. Starting from HSE06, the levels and orbitals are iterated in both G and the screening, first plainly and then with the attraction between electrons and holes in the screening."], "by_quantity": ["band gap, least direct gap: QSGW with the vertex"], "in_general": "Quasiparticle self-consistent GW, with a vertex that adds the attraction between electrons and holes to its screening, and so removes most of plain QSGW's excess. A like method missed measured gaps by 0.3 eV on average over 101 crystals (Großmann and colleagues, 2025). Spin–orbit coupling and phonons, which both narrow gaps, are left out. Our DFT code calculates the first step and VASP the further cycles. Our own scripts extrapolate the first step in plane waves and k-points, add the cycles' change, corrected for their coarse mesh, and interpolate onto denser bands.", "caveats": ["The vertex's step is from 3 k-points, with 108 filled bands and 30 empty ones. The numerical error is about ±0.37 eV, its largest part from the vertex's bands and cycles."]}, "notes": ["QSGW with the vertex, by VASP on top of our DFT code's G₀W₀, on the structure that r²SCAN relaxed in our DFT code, without spin–orbit coupling or phonons. Starting from HSE06, the levels and orbitals are iterated in both G and the screening, first plainly and then with the attraction between electrons and holes in the screening.", "The attraction between electrons and holes makes the electrons screen more strongly, and that is what narrows the gap."], "values": {"band_gap_by_QSGW_with_the_vertex_in_eV": 9.28, "least_direct_gap_by_QSGW_with_the_vertex_in_eV": 9.43}, "structure": {"cell": {"a": 11.636, "b": 7.111, "c": 13.756, "beta": 106.98}, "sites": [["Rb", "2a", 0, 0, 0], ["Rb", "4c", 0.1795, 0.145, 0.7873], ["Rb", "4c", 0.2019, 0.3383, 0.4112], ["Li", "4c", 0.0805, 0.5249, 0.5946], ["Li", "4c", 0.2084, 0.3115, 0.046], ["Li", "4c", 0.2254, 0.6758, 0.7678], ["B", "2b", 0, 0.1488, 0.5], ["B", "4c", 0.0053, 0.8547, 0.4093], ["B", "4c", 0.0127, 0.7161, 0.7654], ["B", "4c", 0.0485, 0.4173, 0.164], ["B", "4c", 0.1457, 0.5602, 0.9257], ["B", "4c", 0.1572, 0.9091, 0.3162], ["O", "2b", 0, 0.3376, 0.5], ["O", "2b", 0, 0.7477, 0.5], ["O", "4c", 0.0462, 0.0453, 0.5892], ["O", "4c", 0.0517, 0.5333, 0.2454], ["O", "4c", 0.0629, 0.4119, 0.9144], ["O", "4c", 0.0633, 0.75, 0.6813], ["O", "4c", 0.07, 0.8637, 0.2253], ["O", "4c", 0.1181, 0.7105, 0.8587], ["O", "4c", 0.1305, 0.8771, 0.4067], ["O", "4c", 0.1408, 0.3125, 0.1587], ["O", "4c", 0.2362, 0.4805, 0.6831], ["O", "4c", 0.2504, 0.0558, 0.0012]], "relaxed_in": "r²SCAN", "starting_structure": "a measured one from the Crystallography Open Database"}, "notes_on_the_results": {"notes": ["Band gap by QSGW with the vertex: 9.28 eV, indirect, from the zone-boundary point k = (0.5, 0.5, 0) to Γ. The least direct gap is 9.43 eV, at Γ. Here k is in the reciprocal axes of the conventional cell.", "Between the two edge states HSE06 gives a gap of 6.11 eV, one step of GW from it gives 8.18, QSGW gives 9.51 and QSGW with the vertex gives 9.28."], "on_the_method": {"uncertainty_of_the_calculation": {"band gap": "0.37 eV"}}}, "run_times": {"this_calculation": ["Our DFT code, G₀W₀@HSE06 quasiparticle energies with their ground state (44 atoms, 4 k-points, 1,350 bands, 100 eV screening cutoff): 2.5 min on 16 vCPUs (Intel Xeon).", "Our DFT code, G₀W₀@HSE06 quasiparticle energies with their ground state (44 atoms, 15 k-points, 1,350 bands, 100 eV screening cutoff): 1.9 min on 60 vCPUs (AMD EPYC).", "Our DFT code, G₀W₀@r²SCAN quasiparticle energies with their ground state, 2 runs (44 atoms, 2 k-points): 40 s (1,350 bands, 100 eV screening cutoff) and 93 s (1,444 bands, 105 eV screening cutoff) on 4 vCPUs (Intel Xeon).", "Our DFT code, G₀W₀@r²SCAN quasiparticle energies with their ground state (44 atoms, 2 k-points, 2,733 bands, 165 eV screening cutoff): 71 s on 16 vCPUs (Intel Xeon).", "Our DFT code, G₀W₀@r²SCAN quasiparticle energies with their ground state (44 atoms, 2 k-points, 5,295 bands, 260 eV screening cutoff): 2.1 min on 60 vCPUs (AMD EPYC).", "Our DFT code, r²SCAN single point with band energies, 2 runs (44 atoms, 24 k-points): 9 s (bands at 3 k-points) and 12 s (bands at 1 k-point) on 16 vCPUs (AMD EPYC)."]}}